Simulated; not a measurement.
{"formula": "Co21Ga0.5Hf1.5B6", "space_group": "Fm-3m", "property": "random alloy", "of": {"alloy": "Co21(Ga1-xHfx)2B6", "x": 0.75}, "method": {"name": "r²SCAN on a special quasirandom cell of 116 atoms, at 0 K and without the entropy of mixing", "program": "The DFT code, and icet 4.0 for the arrangement", "known_error": "We have no test on such alloys, and in our tests on eight alloys of two metals, the mixing energy missed the measured or fitted one by 17 meV per atom on average, and by 48 in Cu–Au."}, "notes": ["In our tests two codes' mixing energies differed by up to 1.3 meV per atom, which here would be 0.10 eV in the interaction parameter.", "In our tests on metals, r²SCAN made strong magnets' moments 14% too large on average, and gave moments to many that have no magnetic order, which can also shift a mixing energy.", "The cell holds only 2 Ga atoms, so it is a rough stand-in for a random alloy.", "The distances are means over each shared site's 4 nearest atoms.", "r²SCAN puts the magnetic metals Cr, Fe and Co too low in energy beside many of their compounds, so one that has been made can seem unstable, most of all where that element is among its competing phases. In our tests, the formation energies of CoSb, Co₂P, Zr₂Co, HfCo₂, FeGe, FeSi and Cr₃Si lay about 0.1 to 0.2 eV per atom above measured ones, but those of Pt's alloys with Cr or Fe (CrPt₃, FePt, FePt₃ and Fe₃Pt) lay about as far below."], "structure": {"cell": {"a": 10.496}, "sites": [["Co", "4a", 0, 0, 0], ["Co", "32f", 0.3852, 0.3852, 0.3852], ["Co", "48h", 0, 0.1716, 0.1716], [{"Ga": 0.25, "Hf": 0.75}, "8c", 0.25, 0.25, 0.25], ["B", "24e", 0.2721, 0, 0]], "relaxed_in": "r²SCAN", "starting_structure": "one between the relaxed Co21Ga2B6 and Hf2Co21B6, both begun in the structure of Co21Ga2B6, which is a calculated one from the Materials Project"}, "values": {"mixing_energy_meV_per_atom": -0.2, "interaction_parameter_eV_per_shared_site": -0.013, "formation_energy_eV_per_atom": -0.191, "net_spin_moment_μB_per_atom": 0.95, "mean_sizes_of_spin_moments_in_atomic_spheres_μB": {"Co": 1.44, "Hf": 0.19, "B": 0.09}, "density_g_per_cm3": 9.22, "volume_Å3_per_atom": 9.97, "volume_above_vegards_law_percent": 0.1, "mean_nearest_neighbour_distances_Å": {"Co–Ga": 2.39, "Co–Hf": 2.48}}, "ground_state": {"method": "r²SCAN", "program": "dft", "energy_above_hull_meV_per_atom": 41}, "notes_on_the_results": {"notes": ["Among measured and predicted phases the hull is of Co, CoB (Pnma), HfB2 (P6/mmm) and CoGa (Pm-3m), and lies 41 meV per atom below the end members in this structure, from which the mixing energy is taken.", "The mixing energy takes the end members on the cell's own k-points, and would be −0.1 meV per atom with them on their usual meshes. In our tests on small cells of metals, the k-points left errors of up to 4 meV per atom in the mixing energy.", "The cell's spins were started in the ferromagnetic order that was found for Hf2Co21B6, but any on Ga as they lie in Co21Ga2B6. No other start was tried, so a lower state may exist, and a real alloy's spins may be disordered. The mixing energy is taken from each end member's own lowest state, which for Co21Ga2B6 is ferromagnetic.", "The structure is the supercell's average, in Co21Ga2B6's symmetry, and the atoms lie up to 0.08 Å from its sites. A learned potential took the relaxation's first steps, and DFT finished it.", "The formation energy is relative to ferromagnetic fcc Co (lower in r²SCAN than its usual form), α-Ga, hcp Hf and α-rhombohedral B."]}, "run_times": {"this_property": ["r²SCAN single point, 9 runs: from 13 s (29 atoms, 3×3×3 k-mesh, spin-polarised) to 3.9 min (29 atoms, 6×6×6 k-mesh, spin-polarised, light settings) on 4 vCPUs, summing to 14 min.", "r²SCAN relaxation, 4 runs (29 atoms, 5×5×5 k-mesh, spin-polarised): from 15 s to 45 s (both of those: 7 steps) on 16 vCPUs (AMD EPYC), summing to 1.8 min.", "r²SCAN single point, with its SCF unconverged, 5 runs (29 atoms, 6×6×6 k-mesh, spin-polarised, light settings): 5.1 to 46 min each on 4 vCPUs, summing to 88 min.", "r²SCAN single point, with its SCF unconverged (29 atoms, 6×6×6 k-mesh, spin-polarised, light settings): 12 min on 16 vCPUs (AMD EPYC).", "r²SCAN single point, 2 runs (29 atoms, 6×6×6 k-mesh, spin-polarised, light settings): 2.9 to 3.2 min each on 16 vCPUs (AMD EPYC).", "r²SCAN single point, 2 runs (29 atoms, 6×6×6 k-mesh, spin-polarised, light settings): 2.9 to 4.5 min each on 32 vCPUs.", "r²SCAN single point, 2 runs (29 atoms, 6×6×6 k-mesh, spin-polarised, light settings): 2.0 to 6.6 min each on one H100 GPU.", "r²SCAN single point with band energies (29 atoms, 7×7×7 k-mesh, bands at 47 k-points, spin-polarised): 80 s on 4 vCPUs (AMD EPYC 9R45).", "The learned potential PET-OMat, first guess at the structure, which DFT may not use (29 atoms): 12 s on 4 vCPUs (AMD EPYC).", "r²SCAN single point, 2 runs (29 atoms): 27 s (6×6×6 k-mesh, light settings) and 35 s (3×3×3 k-mesh, spin-polarised) on 4 vCPUs (Intel Xeon).", "r²SCAN single point, 15 runs (spin-polarised): from 10 s to 3.9 min (both of those: 29 atoms, 6×6×6 k-mesh, light settings) on 16 vCPUs, summing to 16 min.", "r²SCAN single point (116 atoms, 96 k-points, spin-polarised): 20 min on 32 vCPUs (Intel Xeon).", "r²SCAN relaxation, 3 runs (29 atoms, spin-polarised): from 30 s (7×7×7 k-mesh, 7 steps) to 55 s (5×5×5 k-mesh, 9 steps) on 16 vCPUs, summing to 2.2 min.", "r²SCAN relaxation (116 atoms, 45 k-points, spin-polarised, 6 steps): 26 min on 32 vCPUs (Intel Xeon).", "r²SCAN single point with band energies (29 atoms, 7×7×7 k-mesh, bands at 47 k-points, spin-polarised): 67 s on 16 vCPUs (Intel Xeon).", "The learned potential PET-OMat, relaxations of the shaken end members, with the choice of their supercell (116 atoms): 41 s on 4 vCPUs (AMD EPYC).", "icet and the learned potential PET-OMat, search for a special quasirandom structure, and its relaxation to start DFT from (116 atoms): 30 s on 4 vCPUs (AMD EPYC).", "Together these used 46 vCPU-hours and 8.6 min of an H100.", "Its runs, timed or not, include those on its pure end members."]}}